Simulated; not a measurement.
{"formula": "BaGa2O4", "space_group": "Cmc2_1", "property": "Seebeck coefficient against doping and temperature", "of": {"carriers": "electrons"}, "method": {"name": "Boltzmann equation at a constant relaxation time, on HSE06's bands with spin–orbit coupling, as our own script fitted them to its levels and r²SCAN's", "program": "The DFT code and BoltzTraP2 26.3.1", "known_error": "In our only tests with gaps over 1 eV in r²SCAN, on three oxides and TiCoSb, whose gaps reach 2.2 eV, it fell short of all 14 measured coefficients, typically by a third. Our checks add no k-points between the lines that a note describes, so a value can occasionally be off by several times what they show, above all where many bands cross near an edge, as in a supercell."}, "notes": ["Each mass is that of one parabolic band with as many electrons and the same conductivity or Seebeck coefficient.", "The values without an axis are for grains of all orientations side by side.", "While one sign of carrier conducts, the coefficient depends on how the relaxation time changes with energy, and not on its length. The second set of values has scattering in proportion to the density of states, which in doped crystals missed measurements by more, nearly always falling short, and sometimes had the wrong sign.", "The highest power factor is sought among the dopings of 10¹⁷ to 10²¹ per cm³ that give the coefficient the carriers' own sign, and leave the Fermi level within 0.5 eV of the gap.", "Doping only moves the Fermi level in the static crystal's bands, which is crude at 10²¹ per cm³. Phonon drag and polarons are left out, and whether the crystal can be so doped or so heated isn't calculated.", "The remaining notes are on the crystal's structure and ground state.", "The gap in r²SCAN is typically 20 to 30% too narrow, by our tests."], "caution": "Some of these results are doubtful; see the notes after them.", "structure": {"cell": {"a": 8.51, "b": 18.835, "c": 5.337}, "sites": [["Ba", "4a", 0, 0.1195, 0], ["Ba", "4a", 0, 0.37, 0.4643], ["Ga", "8b", 0.2042, 0.2102, 0.4728], ["Ga", "8b", 0.216, 0.0442, 0.4935], ["O", "4a", 0, 0.0525, 0.4845], ["O", "4a", 0, 0.2205, 0.3655], ["O", "8b", 0.2101, 0.3732, 0.8515], ["O", "8b", 0.2116, 0.2107, 0.818], ["O", "8b", 0.2243, 0.4635, 0.324]], "relaxed_in": "r²SCAN", "starting_structure": "a guess, made by putting other elements into another crystal's structure, and relaxing or resizing it with learned potentials"}, "values": {"net_doping_per_cm3": [1e+18, 1e+19, 1e+20, 1e+21], "seebeck_coefficient_microvolt_per_K": {"300 K": [-367, -180, -53, null], "600 K": [-457, -263, -99, null], "900 K": [-511, -315, -137, null]}, "seebeck_coefficient_with_scattering_by_density_of_states_microvolt_per_K": {"300 K": [-322, -141, -32, null], "600 K": [-409, -218, -66, null], "900 K": [-461, -266, -96, null]}, "seebeck_coefficient_by_axis_microvolt_per_K": {"a": {"300 K": [-367, -180, -53, null], "600 K": [-457, -263, -99, null], "900 K": [-510, -314, -137, null]}, "b": {"300 K": [-367, -180, -52, null], "600 K": [-457, -263, -99, null], "900 K": [-510, -314, -137, null]}, "c": {"300 K": [-367, -180, -53, null], "600 K": [-457, -263, -100, null], "900 K": [-511, -315, -138, null]}}, "conductivity_over_relaxation_time_1e18_per_ohm_m_s": {"300 K": [0.074, 0.74, 6.9, null], "600 K": [0.072, 0.72, 6.8, null], "900 K": [0.07, 0.7, 6.7, null]}, "conductivity_over_relaxation_time_by_axis_1e18_per_ohm_m_s": {"a": {"300 K": [0.069, 0.68, 6.4, null], "600 K": [0.067, 0.66, 6.3, null], "900 K": [0.065, 0.65, 6.2, null]}, "b": {"300 K": [0.076, 0.75, 7.1, null], "600 K": [0.074, 0.73, 7.0, null], "900 K": [0.071, 0.71, 6.8, null]}, "c": {"300 K": [0.078, 0.77, 7.3, null], "600 K": [0.076, 0.75, 7.2, null], "900 K": [0.074, 0.73, 7.1, null]}}, "fermi_level_above_the_conduction_band_bottom_eV": {"300 K": [-0.04, 0.03, 0.2, null], "600 K": [-0.14, -0.01, 0.19, null], "900 K": [-0.27, -0.08, 0.17, null]}, "conductivity_mass_in_electron_masses": {"300 K": [0.38, 0.38, 0.41, null], "600 K": [0.39, 0.39, 0.41, null], "900 K": [0.4, 0.4, 0.42, null]}, "seebeck_mass_in_electron_masses": {"300 K": [0.37, 0.37, 0.38, null], "600 K": [0.38, 0.38, 0.38, null], "900 K": [0.38, 0.38, 0.39, null]}, "highest_power_factor_over_relaxation_time_1e10_W_per_m_K2_s": {"300 K": 2.5, "600 K": 7.0, "900 K": 13}, "doping_at_that_power_factor_per_cm3": {"300 K": 2e+19, "600 K": 6e+19, "900 K": 1e+20}, "seebeck_coefficient_at_that_power_factor_microvolt_per_K": {"300 K": -129, "600 K": -134, "900 K": -135}, "gap_of_these_bands_eV": 4.91}, "ground_state": {"method": "r²SCAN", "program": "dft", "energy_above_hull_meV_per_atom": 0, "magnetic_order": "none"}, "notes_on_the_results": {"notes": ["The bands are r²SCAN's, corrected by a fit to HSE06's own levels at 36 k-points. Near the edges the fit misses a point that is left out of it by about 2 meV, on average.", "The bands have a gap of 4.91 eV, against a gap of 3.84 eV in r²SCAN with spin–orbit coupling.", "Within 0.3 eV of their bottom, the conduction bands have minima at Γ (one valley).", "The sums count the calculated bands' states within 1.2 eV of the band edges, with BoltzTraP2's limit on the Fermi function's argument (fd._FD_XMAX) set to 60. For the second set, our script finds the mean squared velocity at each energy in bins of 0.005 meV, on up to eight randomly shifted k-meshes.", "BoltzTraP2 interpolated the bands from 362 k-points that symmetry leaves distinct, and misses further points near the edges by about 1 meV. The crystal's lattice planes lie up to 9.4 Å apart, so each k-point near a band edge was put on a line of 16 across the zone, at right angles to those planes. As a check, the sums were repeated with lines of half as many, and with a Fourier series that is smoother from one line to the next, each time with other random shifts. That changes the given tables of Seebeck coefficients and conductivities by 1% or less, with a coefficient's size taken as at least 86 μV/K and at most 500.", "A null Seebeck coefficient at one doping is where the Fermi level would lie over 0.5 eV beyond the gap, which wasn't calculated."]}, "run_times": {"this_property": ["r²SCAN+SOC single point with band energies, 4 runs (28 atoms, 24 k-points): from 25 s (bands at 6 k-points) to 1.8 min (bands at 61 k-points) on 16 vCPUs (AMD EPYC), summing to 4.2 min.", "Gaussian-process model of a hybrid's correction to the bands, 3 runs: 1 to 2 s each on 4 vCPUs (AMD EPYC), summing to 4 s.", "HSE06+SOC single point with band energies, 5 runs (28 atoms, 12 k-points, bands at 6 k-points, light settings): 2.8 to 3.6 min each on 32 vCPUs (AMD EPYC), summing to 16 min.", "r²SCAN+SOC single point with band energies, 5 runs (28 atoms, 24 k-points): from 1.7 min (bands at 57 k-points) to 4.0 min (bands at 56 k-points) on 16 vCPUs (Intel Xeon), summing to 14 min.", "BoltzTraP2, band interpolation and Boltzmann transport, 3 runs (28 atoms, 48 bands): from 40 s (196 irreducible k-points) to 59 s (362 irreducible k-points) on 4 vCPUs (AMD EPYC), summing to 2.5 min.", "BoltzTraP2, band interpolation and search for valleys (28 atoms, 48 bands, 86 irreducible k-points): 3 s on 4 vCPUs (AMD EPYC).", "Together these used 14 vCPU-hours."]}}